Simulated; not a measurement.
{"formula": "MgNi2Pd8", "space_group": "P-1", "property": "magnetic ground state among collinear orders", "method": {"name": "r²SCAN", "program": "dft", "known_error": "On metals of V to Ni other than oxides and halides in our tests, it told rightly whether a magnet has a net moment or is an antiferromagnet in 82 of 96, made strong magnets' net moments 14% too large on average, and gave moments to 13 of 22 that have no magnetic order. Its competing phases and elements may have used any of our builds. Put on one zero, their energies agreed within 0.13 meV per atom in nine of ten, but about one magnetic run in fifty ended in another state."}, "notes": ["The moments are spins alone, and a site's is that within a sphere whose radius is about 0.4 of its atom's shortest bond.", "A label such as Pd1 counts that element's sites, in the structure's order.", "Moments that are too large can reverse the polarisation's sign, as they do in iron.", "In our tests r²SCAN made most magnetic metals' net moments too large, a few by over half. A weak moment can be several times too large, and even a large one may not be real."], "caution": "Some of these results are doubtful; see the notes after them.", "values": {"magnetic_order": "ferromagnetic", "kind_of_order_is_decided_in_this_method": true, "net_moment_μB_per_formula_unit": 3.45, "magnetisation_T": 0.25, "site_moments_μB": {"Ni": 1.16, "Pd1": 0.14, "Pd2": 0.23, "Pd3": 0.18, "Pd4": 0.14}, "spin_polarisation_at_fermi_level_percent": -51, "list_of_orders": [{"order": "parallel spins", "energy_meV_per_magnetic_atom": 0}, {"order": "spins opposed in none of the Ni–Ni pairs at 2.70 Å, none at 2.80 Å, none at 3.85 Å and all at 7.12 Å", "energy_meV_per_magnetic_atom": 13.1}, {"order": "spins opposed in none of the Ni–Ni pairs at 2.70 Å, none at 2.80 Å, half at 3.85 Å and half at 7.12 Å", "energy_meV_per_magnetic_atom": 29}, {"order": "spins opposed in none of the Ni–Ni pairs at 2.70 Å, none at 2.80 Å, all at 3.85 Å and all at 7.12 Å", "energy_meV_per_magnetic_atom": 42}, {"order": "spins opposed in all of the Ni–Ni pairs at 2.70 Å, all at 2.80 Å, none at 3.85 Å and none at 7.12 Å", "energy_meV_per_magnetic_atom": 46}]}, "structure": {"cell": {"a": 4.745, "b": 4.749, "c": 7.211, "alpha": 82.4, "beta": 88.93, "gamma": 80.09}, "sites": [["Mg", "1a", 0, 0, 0], ["Ni", "2i", 0.2791, 0.3615, 0.5487], ["Pd", "2i", 0.0841, 0.4409, 0.1949], ["Pd", "2i", 0.1821, 0.8807, 0.3744], ["Pd", "2i", 0.3735, 0.8324, 0.7223], ["Pd", "2i", 0.4535, 0.2806, 0.9065]], "relaxed_in": "r²SCAN", "starting_structure": "a calculated one from the Alexandria database"}, "ground_state": {"method": "r²SCAN", "program": "dft", "energy_above_hull_meV_per_atom": 39}, "notes_on_the_results": {"notes": ["By their coarse meshes of k-points, the list's energies can be several meV off.", "The polarisation is averaged over about 0.1 eV, and is negative since it favours the minority spin.", "This is the lowest state found from 18 collinear starts. The list's distances and energies, per Ni, are from rougher runs with fewer k-points, on the structure relaxed from parallel spins. With the two compared states relaxed and with the full k-points, the best other state lies 12.2 meV per Ni higher. The list leaves out further states, from +42 up."]}}